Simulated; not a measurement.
{"formula": "Ag4Zn3Al", "space_group": "P4/mmm", "property": "Bader charges", "method": {"name": "r²SCAN, with Bader's analysis of the density", "program": "our DFT code", "known_error": "In our tests on over 100 crystals, our DFT code's and VASP's mean charges of an element differed by 0.01 e in the median, and by about 0.3 e at most, in perchlorates, where our DFT code's match a calculation with all the electrons."}, "notes": ["Sites are numbered by element in the order of the structure's list, and are given only where an element's atoms differ by 0.05 e or more.", "A Bader charge is not an oxidation state: in a salt it's usually smaller, and in an alloy it also counts how the atoms share the space.", "Our own script averages the atoms' charges, and gives any maximum of the density on a bond between two like atoms of a non-metal or metalloid to those atoms.", "Electrons between the atoms, as in an electride, count as an atom's unless the density has a maximum there."], "structure": {"cell": {"a": 3.037, "c": 13.584}, "sites": [["Ag", "2g", 0, 0, 0.1243], ["Ag", "2g", 0, 0, 0.373], ["Zn", "1c", 0.5, 0.5, 0], ["Zn", "2h", 0.5, 0.5, 0.2471], ["Al", "1d", 0.5, 0.5, 0.5]], "relaxed_in": "r²SCAN", "starting_structure": "a calculated one from the Alexandria database"}, "values": {"mean_charges_e": {"Ag": -0.5, "Zn": 0.3, "Al": 1.11}, "charges_of_unlike_sites_e": {"Ag1": -0.3, "Ag2": -0.7}, "mean_basin_volumes_Å3": {"Ag": 18.7, "Zn": 13.2, "Al": 10.8}}, "ground_state": {"method": "r²SCAN", "program": "our DFT code", "energy_above_hull_meV_per_atom": 31, "magnetic_order": "none"}, "run_times": {"this_property": ["Our DFT code, r²SCAN single point with Bader charges (8 atoms, 768 k-points): 20 s on 4 vCPUs (AMD EPYC)."]}}